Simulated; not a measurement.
{"formula": "Ca2RuNbO6", "space_group": "P2_1/m", "property": "electric field gradients and quadrupole couplings", "method": {"name": "r²SCAN", "program": "dft", "known_error": "In our tests on 74 crystals, none a known magnet or with a U, 83 quadrupole couplings lay typically 10% from the measured ones, but small ones can be far off, and in four salts with nearly degenerate d orbitals Fe's Mössbauer splittings were mostly 1.6 to 3 times too large."}, "notes": ["The gradients are for atoms at rest. Vzz is the tensor's principal value of largest size. A coupling is the size of eQVzz/h, for the isotope's tabulated quadrupole moment Q (Stone, IAEA, INDC(NDS)-0833, 2021). A site's number counts its element's sites in the structure's order.", "The gradients are those of the magnetic state, whose order, uneven filling of the orbitals or slight distortion can give a site a gradient or an asymmetry that the structure's symmetry forbids. Where it makes a site's atoms differ, the largest is given. An NQR line leaves out the hyperfine field of that order, which would split it.", "The remaining notes are on the crystal's structure and ground state.", "Without a U, r²SCAN can turn an insulating oxide or halide with moments into a metal.", "r²SCAN can give a metal moments that are too large, or that the real one lacks, and can choose the wrong order."], "caution": "The crystal's structure or ground state is in some doubt; see the notes after the results.", "structure": {"cell": {"a": 5.416, "b": 7.726, "c": 5.629, "beta": 89.99}, "sites": [["Ca", "2e", 0.0122, 0.25, 0.4338], ["Ca", "2e", 0.4811, 0.25, 0.9521], ["Ru", "2a", 0, 0, 0], ["Nb", "2d", 0.5, 0, 0.5], ["O", "2e", 0.5943, 0.25, 0.5295], ["O", "2e", 0.904, 0.25, 0.0256], ["O", "4f", 0.2072, 0.0467, 0.6983], ["O", "4f", 0.3037, 0.0488, 0.2131]], "relaxed_in": "r²SCAN", "starting_structure": "a calculated one from the Open Quantum Materials Database"}, "values": {"sites": {"Ca1": {"Vzz_1e21_V_per_m2": -1.84, "asymmetry": 0.2, "isotope": "43Ca", "quadrupole_coupling_size_MHz": 1.82, "highest_NQR_line_MHz": 0.388}, "Ca2": {"Vzz_1e21_V_per_m2": -1.92, "asymmetry": 0.07, "isotope": "43Ca", "quadrupole_coupling_size_MHz": 1.9, "highest_NQR_line_MHz": 0.406}, "Ru": {"Vzz_1e21_V_per_m2": 3.69, "asymmetry": 0.24, "isotope": "101Ru", "quadrupole_coupling_size_MHz": 41.0, "highest_NQR_line_MHz": 12.2}, "Nb": {"Vzz_1e21_V_per_m2": 5.08, "asymmetry": 0.19, "Vzz_axis": "at 74° to its shortest bond (to O)", "isotope": "93Nb", "quadrupole_coupling_size_MHz": 39.3, "highest_NQR_line_MHz": 6.53}, "O1": {"Vzz_1e21_V_per_m2": 1.58, "asymmetry": 0.35, "isotope": "17O", "quadrupole_coupling_size_MHz": 0.975, "highest_NQR_line_MHz": 0.286}, "O2": {"Vzz_1e21_V_per_m2": 7.55, "asymmetry": 0.3, "isotope": "17O", "quadrupole_coupling_size_MHz": 4.67, "highest_NQR_line_MHz": 1.38}, "O3": {"Vzz_1e21_V_per_m2": 4.92, "asymmetry": 0.68, "isotope": "17O", "quadrupole_coupling_size_MHz": 3.04, "highest_NQR_line_MHz": 0.848}, "O4": {"Vzz_1e21_V_per_m2": 5.12, "asymmetry": 0.54, "isotope": "17O", "quadrupole_coupling_size_MHz": 3.17, "highest_NQR_line_MHz": 0.905}}}, "ground_state": {"method": "r²SCAN", "program": "dft", "energy_above_hull_meV_per_atom": 28, "magnetic_order": "ferromagnetic", "kind_of_order_is_decided_in_this_method": false}, "notes_on_the_results": {"notes": ["By Löwdin's projections, Nb's d orbitals hold 3.16 electrons, and dxy + dx²−y² − (dxz + dyz)/2 − dz² is +0.06, with z along the axis of Vzz. These counts move charge from anions to cations, so they compare only between sites with like neighbours, and to about 0.03 electron. A positive imbalance makes Vzz more positive, but uneven p orbitals, which aren't counted, often outweigh it.", "At Ca1, Ca2, Ru, O1, O2, O3 and O4, a coarser mesh of k-points may change the gradient by up to a quarter, or by 0.04 × 10²¹ V/m² where it is small.", "The remaining notes are on the crystal's structure and ground state.", "The magnetic order is undecided, since the lowest states are too close to rank with confidence.", "The ground state leaves out spin–orbit coupling, which is strong on Ru, and can change or remove the moments, and with them the order and any gap."]}, "run_times": {"this_property": ["r²SCAN single point with electric field gradients, 2 runs (20 atoms, spin-polarised): 62 s (392 k-points) and 95 s (768 k-points) on 16 vCPUs (AMD EPYC).", "r²SCAN single point (20 atoms, 512 k-points, spin-polarised): 85 s on 16 vCPUs (AMD EPYC).", "Together these used 65 vCPU-minutes."]}}